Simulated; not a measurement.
{"formula": "Mg2Zn3SeS4", "space_group": "I-4m2", "property": "point defect", "of": {"defect": "S vacancy", "site": ["S", "4f", 0, 0.5, 0.0467]}, "method": {"name": "DD-RSH-CAM supercell at one k-point, with the atoms held where r²SCAN left them after a search in PBEsol, and corrected for its size", "program": "VASP 6.6.1, with our DFT code for the band gap and the permittivities, and pydefect 0.10.1 for the correction", "known_error": "Seven anion vacancies' levels were 0.2 eV from measured ones on average."}, "notes": ["The remaining notes are on the crystal's structure and ground state.", "The gap in r²SCAN is typically 20 to 30% too narrow, by our tests."], "caution": "Some of these results are doubtful; see the notes after them.", "values": {"host_band_gap_eV": 4.25, "stable_charges": [2, 0, -1, -2], "transition_levels": [{"charges": "+2/0", "above_valence_band_eV": 2.46, "below_conduction_band_eV": 1.79}, {"charges": "0/-1", "above_valence_band_eV": 3.81, "below_conduction_band_eV": 0.44}, {"charges": "-1/-2", "above_valence_band_eV": 3.92, "below_conduction_band_eV": 0.34}]}, "structure": {"cell": {"a": 3.917, "c": 27.898}, "sites": [["Mg", "4e", 0, 0, 0.1925], ["Zn", "2a", 0, 0, 0], ["Zn", "4e", 0, 0, 0.4066], ["Se", "2c", 0, 0.5, 0.25], ["S", "4f", 0, 0.5, 0.0467], ["S", "4f", 0, 0.5, 0.6403]], "relaxed_in": "r²SCAN", "starting_structure": "a calculated one, made by putting other elements into a structure from the Materials Project or the Crystallography Open Database and relaxing it with the learned potential PET-OMat"}, "ground_state": {"method": "r²SCAN", "program": "our DFT code", "energy_above_hull_meV_per_atom": 41, "magnetic_order": "none"}, "notes_on_the_results": {"notes": ["Charges from +2 to −2 were calculated, in a supercell of 90 atoms whose images lie 11.7 Å apart. There, at one mean-value k-point, away from Γ, VASP relaxed 14 defect structures with PBEsol, and then, with r²SCAN, the best at each charge that the defect held. A relaxation stops, often at its first step in the second functional, once it is predicted to gain under 4 meV more in the first or 8 meV in the second, and that gain is counted. One that runs out of steps may have up to 50 meV left. The size correction (after Kumagai and Oba) uses a static permittivity of 7.5 to 7.9 by axis. Of two sites it is on the one that is lowest at a charge of +2, by 0.32 eV in PBEsol. Its other charges were started only there, and on another site its levels may differ.", "VASP then ran DD-RSH-CAM on five of the defect's structures and on the perfect cell, with the atoms held. Those are the states that were stable in r²SCAN or might become so, and the hybrid hasn't tested any other charge. The valence-band top is the perfect cell's highest level, moved by r²SCAN's step from its k-point to the true top, and the gap of 4.3 eV is DD-RSH-CAM's by our DFT code. DD-RSH-CAM's share of exact exchange falls from 100% at short range to 21% at long range, which is the inverse of the crystal's electronic permittivity, and is half way between at 0.4 Å.", "As the Fermi level rises through the gap, the defect's charge goes from +2 to 0, then −1, then −2. (+2/0) lies 2.46 eV above the valence-band top and 1.79 eV below the conduction-band bottom. It takes more than one electron at once (negative U), and there the charge +1 lies 0.25 eV higher. (0/−1) lies 3.81 eV above the valence-band top and 0.44 eV below the conduction-band bottom. (−1/−2) lies 3.92 eV above the valence-band top and 0.34 eV below the conduction-band bottom.", "Counting from the valence-band top, the study from r²SCAN's energies, in HSE06's gap of 3.5 eV, has (+2/0) at 1.96 eV; (0/−2) at 3.16 eV. That puts (+2/0) 1.57 eV and (0/−2) 0.37 eV below HSE06's conduction-band bottom.", "At a charge of +2, its 4 nearest Zn (at first 2.35 Å away) move about 0.6 Å outwards. At a charge of 0, its 4 nearest Zn (at first 2.35 Å away) move by up to 0.3 Å outwards and 0.6 Å inwards. At a charge of −1, with one unpaired electron and 63% of the atoms' spin on four Zn, its 4 nearest Zn (at first 2.35 Å away) move about 0.45 Å inwards. At a charge of −2, its 4 nearest Zn (at first 2.35 Å away) move about 0.4 Å inwards.", "The charge −1 is stable by only 0.05 eV, which is within this method's error, so it may not be stable at all."]}, "run_times": {"this_property": ["Our DFT code, r²SCAN DFPT permittivity and Born charges with their ground state (10 atoms, 81 k-points, further k-points of its own for the field's response): 20 s on 16 vCPUs (AMD EPYC).", "Our DFT code, RPA@r²SCAN dielectric matrix at one q-point with its ground state (10 atoms, 9 k-points, 893 empty bands, 150 eV screening cutoff): 32 s on 16 vCPUs (AMD EPYC).", "Our DFT code, DD-RSH-CAM single point (10 atoms, 49 k-points): 41 s on 16 vCPUs (AMD EPYC).", "Our DFT code, DD-RSH-CAM's screened stand-in single point with band energies (10 atoms, 49 k-points, bands at 2 k-points): 58 s on 16 vCPUs (AMD EPYC).", "Our DFT code, r²SCAN single point (10 atoms, 49 k-points): 7 s on 4 vCPUs (AMD EPYC).", "Our DFT code, HSE06 single point with band energies (10 atoms, 49 k-points, bands at 2 k-points): 62 s on 16 vCPUs (AMD EPYC).", "Our DFT code, r²SCAN single point with band energies (10 atoms, 144 k-points, bands at 4 k-points): 10 s on 4 vCPUs (AMD EPYC).", "Our DFT code, r²SCAN DFPT Γ-point phonons, permittivity and Born charges with their ground state (10 atoms, 81 k-points, further k-points of its own for the field's response): 51 s on 4 vCPUs (AMD EPYC 9R45).", "pydefect, finite-size charge corrections, 19 runs: 2 to 3 s each on 4 vCPUs (AMD EPYC), summing to 50 s.", "Its runs, timed or not, include those on the perfect crystal, and the semilocal search for the defect's structures."]}}